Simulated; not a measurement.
{"formula": "ScNi5", "space_group": "P6/mmm", "property": "electric field gradients and quadrupole couplings", "method": {"name": "r²SCAN", "program": "our DFT code", "known_error": "In our tests on 74 crystals, none a known magnet or with a U, 83 quadrupole couplings lay typically 10% from the measured ones, but small ones can be far off, and in four salts with nearly degenerate d orbitals Fe's Mössbauer splittings were mostly 1.6 to 3 times too large."}, "notes": ["The gradients are for atoms at rest. Vzz is the tensor's principal value of largest size. A coupling is the size of eQVzz/h, for the isotope's tabulated quadrupole moment Q (Stone, IAEA, INDC(NDS)-0833, 2021). A site's number counts its element's sites in the structure's order.", "The gradients are those of the magnetic state, whose order, uneven filling of the orbitals or slight distortion can give a site a gradient or an asymmetry that the structure's symmetry forbids. Where it makes a site's atoms differ, the largest is given. An NQR line leaves out the hyperfine field of that order, which would split it.", "The remaining notes are on the crystal's structure and ground state.", "r²SCAN can give a metal moments that are too large, or that the real one lacks, and can choose the wrong order."], "caution": "Some of these results are doubtful; see the notes after them.", "structure": {"cell": {"a": 4.701, "c": 3.916}, "sites": [["Sc", "1a", 0, 0, 0], ["Ni", "2c", "1/3", "2/3", 0], ["Ni", "3g", 0.5, 0, 0.5]], "relaxed_in": "r²SCAN", "starting_structure": "a measured one from the Crystallography Open Database"}, "values": {"sites": {"Sc": {"Vzz_1e21_V_per_m2": 3.95, "asymmetry": 0.0, "Vzz_axis": "along c", "isotope": "45Sc", "quadrupole_coupling_size_MHz": 21.0, "highest_NQR_line_MHz": 4.5}, "Ni1": {"Vzz_1e21_V_per_m2": 1.02, "asymmetry": 0.0, "isotope": "61Ni", "quadrupole_coupling_size_MHz": 3.99, "highest_NQR_line_MHz": 2.0}, "Ni2": {"Vzz_1e21_V_per_m2": 1.05, "asymmetry": 0.92, "isotope": "61Ni", "quadrupole_coupling_size_MHz": 4.12, "highest_NQR_line_MHz": 2.33}}}, "ground_state": {"method": "r²SCAN", "program": "our DFT code", "energy_above_hull_meV_per_atom": 14, "magnetic_order": "ferromagnetic"}, "notes_on_the_results": {"notes": ["The gradient at Ni1 and Ni2 is less sure than the known error says. In our repeats of gradients over 0.3 × 10²¹ V/m² that passed our other checks, our DFT code's and VASP's sizes differed by over a quarter at 17 of 48 sites of Ni and 12 of 44 of Ir, against 4% of all others.", "At Ni1 and Ni2, a coarser mesh of k-points may change the gradient by up to a quarter, or by 0.04 × 10²¹ V/m² where it is small.", "Where the asymmetry is near 1, Vzz's sign and axis say little."]}, "run_times": {"this_property": ["Our DFT code, r²SCAN single point with electric field gradients (6 atoms, 6,300 k-points, spin-polarised): 33 s on 16 vCPUs (AMD EPYC).", "Our DFT code, r²SCAN single point with electric field gradients (6 atoms, 3,136 k-points, spin-polarised): 66 s on 4 vCPUs (AMD EPYC).", "Together these used 13 vCPU-minutes."]}}